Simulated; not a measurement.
{"formula": "Sr2Au4In3Al", "space_group": "P-4m2", "property": "Bader charges", "method": {"name": "r²SCAN, with Bader's analysis of the density", "program": "our DFT code", "known_error": "In our tests on over 100 crystals, our DFT code's and VASP's mean charges of an element differed by 0.01 e in the median, and by about 0.3 e at most, in perchlorates, where our DFT code's match a calculation with all the electrons."}, "notes": ["Sites are numbered by element in the order of the structure's list, and are given only where an element's atoms differ by 0.05 e or more.", "A Bader charge is not an oxidation state: in a salt it's usually smaller, and in an alloy it also counts how the atoms share the space.", "Our own script averages the atoms' charges, and gives any maximum of the density on a bond between two like atoms of a non-metal or metalloid to those atoms.", "Electrons between the atoms, as in an electride, count as an atom's unless the density has a maximum there.", "The values leave out spin–orbit coupling."], "values": {"mean_charges_e": {"Sr": 1.45, "Au": -1.33, "In": 0.38, "Al": 1.28}, "charges_of_unlike_sites_e": {"Au1": -0.91, "Au2": -0.91, "Au3": -1.75}, "mean_basin_volumes_Å3": {"Sr": 20.3, "Au": 30.5, "In": 22.0, "Al": 13.2}}, "structure": {"cell": {"a": 4.671, "c": 11.077}, "sites": [["Sr", "2g", 0, 0.5, 0.2484], ["Au", "1a", 0, 0, 0], ["Au", "1b", 0.5, 0.5, 0], ["Au", "2g", 0, 0.5, 0.6229], ["In", "1c", 0.5, 0.5, 0.5], ["In", "2g", 0, 0.5, 0.8691], ["Al", "1d", 0, 0, 0.5]], "relaxed_in": "r²SCAN", "starting_structure": "a calculated one from the Alexandria database"}, "ground_state": {"method": "r²SCAN", "program": "our DFT code", "energy_above_hull_meV_per_atom": 53, "magnetic_order": "none"}, "run_times": {"this_property": ["Our DFT code, r²SCAN single point with Bader charges (10 atoms, 384 k-points): 36 s on 4 vCPUs (AMD EPYC)."]}}